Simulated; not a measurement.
{"formula": "WMoS4", "space_group": "Cmm2", "property": "vacancy", "of": {"defect": "S vacancy", "site": ["S", "4e", 0, 0.1233, 0.3318], "charge": 0}, "method": {"name": "r²SCAN+rVV10 supercell, relaxed in a fixed cell", "program": "dft", "known_error": "In 25 pure metals the vacancy's energy was 0.3 eV from the measured one on average and up to 1.1 eV off, and five vacancies other than O's in compounds with a gap were 0.2 to 1.1 eV too low; no alloy or metallic compound was checked, and of magnetic compounds only two oxides, whose O vacancies were 0.3 and 0.9 eV too high."}, "notes": ["It is in a supercell of 60 atoms that repeats every 11.0 Å.", "In the compound the chemical potential of S is at most its element's, and wherever it is lower, the vacancy costs less by as much.", "Only the neutral defect was calculated, though in a crystal with a gap a charged one may cost less.", "An element's sites are numbered in the order in which the structure lists them.", "The values leave out spin–orbit coupling."], "caution": "The crystal's structure or ground state is in some doubt; see the notes after the results.", "values": {"formation_energy_with_its_atom_put_in_its_element_eV": 3.11, "the_same_with_no_atom_moved_eV": 3.32, "element_as": "orthorhombic S₈ (space group Fddd)", "change_of_net_moment_muB": 0.0}, "structure": {"cell": {"a": 3.179, "b": 12.644, "c": 5.488}, "sites": [["W", "2a", 0, 0, 0], ["Mo", "2b", 0, 0.5, 0.4978], ["S", "4e", 0, 0.1233, 0.3318], ["S", "4e", 0, 0.3769, 0.833]], "relaxed_in": "r²SCAN+rVV10", "starting_structure": "a calculated one from the Open Quantum Materials Database"}, "ground_state": {"method": "r²SCAN+rVV10", "program": "dft", "energy_above_hull_meV_per_atom": 3, "magnetic_order": "none"}, "notes_on_the_results": {"notes": ["Of the sites that DFT relaxed, the cheapest is S1.", "Relaxing moves the nearest atoms: 1 W by 0.01 Å outwards; 2 Mo by 0.01 Å inwards on average.", "The crystal's gap in r²SCAN+rVV10 is 1.07 eV, and the vacancy leaves 2.0 empty states in it, about 0.6 eV above the valence band. Further empty levels lie down to about 0.3 eV under the conduction band, and its filled levels lie in the valence band or near it, so any electrons that it frees lie that low, which doesn't rule out a deep donor.", "A learned potential (PET-OMat) gave DFT its first guesses, and found no other low minimum by pushing the atoms around this vacancy. Also relaxed: S2, 0.08 eV higher (its largest move is W's 0.10 Å).", "The remaining notes are on the crystal's structure and ground state.", "At its size, the gap in r²SCAN+rVV10 is typically 20 to 40% too narrow, by our tests, and can be under half the real one."]}, "run_times": {"this_property": ["The learned potential PET-OMat, relaxations of a supercell with a vacancy (59 atoms, 2 defect positions): 30 s on 16 vCPUs (AMD EPYC).", "r²SCAN+rVV10 relaxation in a fixed cell, 3 runs (8 k-points): from 25 s to 35 s (both of those: 59 atoms, 5 steps) on 16 vCPUs (AMD EPYC), summing to 88 s.", "r²SCAN+rVV10 single point, 8 runs (59 atoms): from 17 s (8 k-points) to 46 s (8 k-points, spin-polarised) on 16 vCPUs (AMD EPYC), summing to 4.2 min.", "r²SCAN+rVV10 single point, 2 runs (6 atoms): 5 s (160 k-points) and 7 s (80 k-points) on 4 vCPUs (AMD EPYC).", "Together these used 1.7 vCPU-hours.", "Its runs, timed or not, include those on the perfect crystal, but not any shared ones behind its element's energy."]}}